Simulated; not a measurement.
{"material": "amorphous SiO₂/largely crystalline HfO₂ with an oxide layer of 75% Ga and 25% Ge", "family": "dipole layers between amorphous silica and largely crystalline hafnia", "design": {"dopant": "Ge", "codopant": "Ga", "share": 75}, "added_cations_1e14_per_cm2": {"Ga": 5.44, "Ge": 1.81}, "method": "Learned potentials made this structure. NEP89 quenched the two films, and PET-MAD relaxed them, and then, with every mass set to 25 u, melted the middle of the stack at 5000 K, held it at 3200 K for 4.5 ps, cooled it to 1400 K in 9 ps and then to 100 K, and relaxed it. r²SCAN at 500 eV (PAW, Γ point, dipole correction) then relaxed it for up to 12 steps, towards 0.12 eV/Å. Atoms tagged 0 stayed where the potentials put them, and those tagged 2 moved as one body. The undoped stacks' and crystalline oxides' values were calculated beforehand in the DFT code, with the same PAW files. A threshold shift is the vacuum step of a blank, which is the same stack with a layer of HfO₂, less this stack's.", "check_against_measurements": "This method missed its check: for six elements, differences between mean shifts were 0.32 V off, where 0.25 was allowed and predicting no change gives 0.44. That supports a large change's direction, and not its size. The other quantities are unchecked. No measured shift was compared for Ga. No measured shift was compared for Ge.", "limits": "There is no silicon channel, gate metal or fixed charge, and the layer was put at the interface by hand. The potentials have no explicit long-range electrostatics. PET-MAD's energies favour large dipoles more than r²SCAN's do, so it probably exaggerates differences between layers. The slab's free faces can set its gap. The melt's height is fixed by an assumed volume for each oxide, which the added thickness mostly repeats.", "note": "This is one small glass. Its step scatters from glass to glass by 0.6 to 1.2 V, depending on the layer, so only the mean of many is a prediction. A state's shares are as the DFT code divides it among the atoms, and another division would give other shares.", "zero_of_the_shifts": "The blank only adds HfO₂ to HfO₂, which should shift nothing, yet its vacuum step lies 0.26 ± 0.05 V from that of the stack with no layer, for an unknown cause. So the zero of these shifts is unsure by about that much, and those from the blank were mostly more negative than the measured ones.", "threshold_shift_of_all_cells_V": {"mean": 0.175, "standard_error": 0.072, "cells": 128, "mean_from_the_stack_with_no_layer": 0.44}, "r2SCAN": {"vacuum_step_hafnia_less_silica_eV": -0.712, "slab_gap_eV": 1.21, "highest_filled_state_shares": {"O": 0.96, "Si": 0.0, "Hf": 0.04, "Ga": 0.0, "Ge": 0.0}, "lowest_empty_state_shares": {"O": 0.54, "Si": 0.02, "Hf": 0.01, "Ga": 0.04, "Ge": 0.39}, "threshold_shift_V": -1.113, "largest_force_left_eV_per_angstrom": 2.087, "dopants": {"Ga": {"effective_coordination_number": 3.94, "oxygen_bond_angstrom": 1.864, "share_of_its_oxygens_on_Si": 0.32, "share_of_its_oxygens_on_Hf": 0.64}, "Ge": {"effective_coordination_number": 3.73, "oxygen_bond_angstrom": 1.801, "share_of_its_oxygens_on_Si": 0.43, "share_of_its_oxygens_on_Hf": 0.57}}, "Si_O_Si_bridges": 42, "oxygens_on_one_Si": 12, "O_O_bonds": 0}, "structure_from_the_learned_potentials": {"cell_angstrom": [10.5, 10.5, 29.0], "elements": "O Si O O O O O O Si Si O O O Si O O O Si O O Si O O O Si Si O Si Si Si Si O O O O O O Si Si O Si O Si O O O O O Si Si O O O Si O O O Si O O Si O Si O O Si Si O O O O O Hf O O O Hf O O O O O O O O O Hf O Hf O O O O O O O Hf O O O O O Hf O Hf O O O Hf O Hf Hf Hf O O O Hf O Hf Hf O O O Hf Hf O Hf O Hf O O Hf O O O Hf O Hf Hf Hf O Hf O O O O O O Ga Ge O Ga O Ga O O O Ga O O Ga Ga O Ge O", "tags": "110000110001111101010001101100011000100010010101110001001001010101101000212111222211222212122122111221111212222212121111211221222122111112122111111111111111111111111", "positions_angstrom": [[3.527, 2.806, 14.271], [0.75, 1.179, 9.516], [7.84, 9.416, 5.897], [8.157, 5.403, 7.686], [1.144, 0.239, 6.143], [3.814, 4.537, 5.884], [6.452, 8.827, 10.616], [6.645, 0.879, 9.969], [5.002, 1.686, 6.419], [2.759, 5.348, 6.846], [5.724, 2.92, 5.673], [10.38, 2.807, 15.43], [4.269, 10.14, 10.076], [0.261, 0.239, 16.886], [7.835, 5.187, 12.505], [6.021, 6.94, 12.431], [7.448, 3.324, 9.194], [9.236, 5.242, 11.753], [1.737, 1.59, 8.265], [1.786, 4.836, 15.152], [8.158, 5.497, 6.058], [0.932, 2.723, 5.945], [3.029, 6.828, 6.265], [9.167, 4.977, 10.136], [9.646, 8.258, 11.947], [9.995, 9.21, 8.949], [9.738, 8.602, 10.389], [2.854, 2.53, 12.808], [6.322, 9.556, 6.463], [4.019, 7.942, 6.881], [8.679, 4.283, 8.736], [4.922, 5.517, 10.307], [9.936, 6.681, 12.033], [1.177, 5.092, 6.745], [6.14, 9.698, 8.081], [0.122, 8.522, 5.9], [0.178, 2.35, 10.434], [4.744, 5.787, 8.743], [5.435, 4.437, 6.128], [9.903, 0.354, 8.998], [6.386, 5.52, 13.148], [5.652, 0.36, 5.802], [0.051, 3.935, 6.523], [5.467, 4.339, 12.55], [9.838, 3.474, 7.918], [5.099, 2.952, 10.284], [8.956, 8.503, 7.936], [1.686, 0.209, 10.429], [3.09, 10.398, 11.198], [6.201, 2.297, 9.33], [4.578, 7.365, 8.317], [5.369, 8.294, 6.049], [9.338, 4.465, 5.569], [6.51, 8.444, 12.195], [8.583, 6.984, 5.658], [2.973, 9.179, 6.79], [6.148, 5.609, 14.708], [1.333, 9.26, 6.747], [5.412, 1.902, 7.964], [1.299, 2.344, 13.168], [9.041, 8.372, 6.314], [5.672, 9.346, 13.212], [1.845, 1.586, 6.646], [10.493, 9.272, 12.861], [5.596, 4.886, 7.69], [4.615, 4.165, 11.216], [5.841, 9.991, 9.667], [3.397, 1.702, 6.236], [2.816, 9.125, 12.157], [3.217, 5.222, 8.429], [0.969, 8.95, 8.304], [6.674, 5.241, 5.429], [6.658, 7.782, 23.145], [10.463, 10.448, 15.321], [0.114, 6.044, 23.518], [9.377, 2.631, 19.954], [8.913, 6.525, 16.402], [5.079, 4.289, 17.605], [2.556, 9.54, 23.565], [5.361, 9.531, 23.514], [2.875, 4.284, 21.741], [0.155, 4.295, 21.555], [2.813, 8.518, 17.158], [1.734, 0.873, 16.985], [2.557, 6.034, 23.559], [8.131, 0.785, 21.754], [6.657, 0.783, 23.141], [7.803, 9.536, 23.571], [6.942, 4.005, 18.196], [0.162, 0.787, 21.558], [8.22, 7.844, 18.201], [0.107, 2.547, 23.509], [2.881, 0.785, 21.75], [6.914, 5.425, 19.671], [5.412, 7.777, 21.556], [8.133, 7.79, 21.76], [3.473, 7.836, 18.962], [3.334, 5.999, 17.452], [1.191, 7.775, 14.639], [5.404, 4.281, 21.549], [2.551, 2.539, 23.56], [9.592, 1.324, 17.548], [5.13, 0.835, 19.216], [9.21, 9.58, 20.013], [1.943, 6.809, 16.098], [0.163, 7.801, 21.565], [3.173, 9.866, 14.741], [8.127, 4.291, 21.748], [3.995, 6.034, 22.032], [7.798, 2.536, 23.56], [9.245, 6.04, 22.044], [1.407, 4.288, 23.138], [6.906, 7.282, 19.635], [5.41, 0.778, 21.553], [9.249, 4.271, 17.858], [5.36, 6.027, 23.51], [7.131, 9.233, 16.84], [6.92, 10.192, 18.704], [10.289, 7.928, 19.132], [5.228, 6.242, 16.425], [5.356, 2.535, 23.507], [0.006, 9.478, 17.809], [3.798, 6.953, 15.003], [1.413, 7.79, 23.148], [1.408, 0.788, 23.143], [5.492, 7.514, 18.304], [3.996, 9.535, 22.037], [7.803, 6.032, 23.569], [9.241, 2.54, 22.035], [1.497, 4.176, 18.922], [0.113, 9.548, 23.529], [3.991, 2.535, 22.03], [4.048, 2.53, 19.762], [3.887, 6.02, 19.957], [4.124, 9.584, 19.864], [8.866, 10.15, 14.23], [9.024, 1.175, 12.999], [6.653, 4.284, 23.137], [8.513, 0.893, 19.352], [9.249, 9.54, 22.049], [2.882, 7.787, 21.753], [3.41, 4.365, 18.952], [6.831, 2.139, 19.198], [9.556, 6.089, 19.925], [9.477, 5.45, 14.935], [3.131, 3.784, 11.756], [5.67, 8.312, 15.92], [7.564, 0.176, 15.614], [0.194, 4.265, 14.338], [2.798, 3.376, 15.799], [1.64, 7.625, 19.443], [3.123, 10.265, 16.576], [8.476, 8.28, 15.56], [10.289, 4.339, 19.513], [0.202, 6.804, 17.293], [3.466, 1.209, 12.089], [4.587, 0.466, 17.388], [1.734, 9.15, 13.649], [7.502, 2.945, 16.534], [7.153, 5.765, 17.02], [4.535, 8.595, 14.45], [10.248, 2.195, 12.19], [8.14, 8.641, 12.579], [9.202, 2.926, 16.664], [10.138, 4.11, 12.517]]}, "structure_after_r2SCAN": {"cell_angstrom": [10.5, 10.5, 29.0], "elements": "O Si O O O O O O Si Si O O O Si O O O Si O O Si O O O Si Si O Si Si Si Si O O O O O O Si Si O Si O Si O O O O O Si Si O O O Si O O O Si O O Si O Si O O Si Si O O O O O Hf O O O Hf O O O O O O O O O Hf O Hf O O O O O O O Hf O O O O O Hf O Hf O O O Hf O Hf Hf Hf O O O Hf O Hf Hf O O O Hf Hf O Hf O Hf O O Hf O O O Hf O Hf Hf Hf O Hf O O O O O O Ga Ge O Ga O Ga O O O Ga O O Ga Ga O Ge O", "tags": "110000110001111101010001101100011000100010010101110001001001010101101000212111222211222212122122111221111212222212121111211221222122111112122111111111111111111111111", "positions_angstrom": [[3.802, 2.623, 14.247], [0.782, 1.151, 9.494], [7.84, 9.416, 5.897], [8.157, 5.403, 7.686], [1.144, 0.239, 6.143], [3.814, 4.537, 5.884], [6.7, 8.818, 10.501], [6.665, 0.883, 9.978], [5.002, 1.686, 6.419], [2.759, 5.348, 6.846], [5.724, 2.92, 5.673], [11.176, 3.011, 15.277], [4.348, 10.024, 10.037], [1.041, 0.462, 16.618], [8.223, 4.959, 12.49], [6.632, 6.919, 12.324], [7.448, 3.324, 9.194], [9.51, 5.252, 11.659], [1.737, 1.59, 8.265], [2.42, 4.825, 15.163], [8.158, 5.497, 6.058], [0.932, 2.723, 5.945], [3.029, 6.828, 6.265], [9.286, 5.006, 10.08], [9.864, 8.308, 11.961], [9.995, 9.21, 8.949], [9.878, 8.608, 10.405], [3.169, 2.492, 12.709], [6.322, 9.556, 6.463], [4.019, 7.942, 6.881], [8.679, 4.283, 8.736], [4.99, 5.579, 10.306], [10.047, 6.721, 12.049], [1.177, 5.092, 6.745], [6.14, 9.698, 8.081], [0.122, 8.522, 5.9], [0.254, 2.383, 10.362], [4.744, 5.787, 8.743], [5.435, 4.437, 6.128], [9.903, 0.354, 8.998], [6.816, 5.466, 13.044], [5.652, 0.36, 5.802], [0.051, 3.935, 6.523], [5.784, 4.396, 12.458], [9.838, 3.474, 7.918], [5.145, 2.989, 10.265], [8.956, 8.503, 7.936], [1.759, 0.24, 10.447], [3.204, 10.388, 11.135], [6.215, 2.286, 9.309], [4.578, 7.365, 8.317], [5.369, 8.294, 6.049], [9.338, 4.465, 5.569], [6.836, 8.481, 12.074], [8.583, 6.984, 5.658], [2.973, 9.179, 6.79], [6.644, 5.541, 14.613], [1.333, 9.26, 6.747], [5.412, 1.902, 7.964], [1.618, 2.376, 13.104], [9.041, 8.372, 6.314], [5.892, 9.374, 12.967], [1.845, 1.586, 6.646], [10.784, 9.215, 12.906], [5.596, 4.886, 7.69], [4.819, 4.229, 11.208], [5.924, 9.969, 9.651], [3.397, 1.702, 6.236], [2.962, 9.206, 12.184], [3.217, 5.222, 8.429], [0.969, 8.95, 8.304], [6.674, 5.241, 5.429], [7.772, 8.086, 22.909], [11.207, 10.654, 15.059], [1.228, 6.348, 23.282], [10.418, 2.876, 19.692], [9.752, 6.837, 16.311], [5.928, 4.478, 17.539], [3.67, 9.844, 23.329], [6.475, 9.835, 23.278], [3.988, 4.589, 21.505], [1.269, 4.6, 21.319], [3.788, 8.72, 17.027], [2.498, 1.362, 16.66], [3.671, 6.338, 23.323], [9.244, 1.09, 21.518], [7.77, 1.087, 22.905], [8.916, 9.84, 23.335], [7.795, 4.338, 18.095], [1.275, 1.091, 21.322], [9.16, 8.15, 18.065], [1.22, 2.851, 23.273], [3.994, 1.089, 21.514], [7.887, 5.814, 19.447], [6.525, 8.081, 21.32], [9.247, 8.094, 21.524], [4.47, 8.111, 18.851], [4.236, 6.215, 17.378], [1.752, 7.83, 14.729], [6.518, 4.586, 21.313], [3.664, 2.843, 23.324], [10.392, 1.458, 17.332], [6.064, 1.118, 19.029], [10.284, 9.893, 19.736], [2.763, 6.944, 16.115], [1.277, 8.105, 21.329], [3.666, 10.013, 14.688], [9.241, 4.595, 21.512], [5.109, 6.338, 21.796], [8.912, 2.84, 23.324], [10.359, 6.344, 21.808], [2.521, 4.592, 22.902], [7.851, 7.667, 19.547], [6.524, 1.082, 21.318], [10.149, 4.488, 17.671], [6.474, 6.331, 23.274], [7.766, 9.322, 16.795], [7.79, 10.418, 18.645], [11.283, 8.161, 18.971], [6.004, 6.437, 16.24], [6.469, 2.839, 23.271], [1.287, 9.712, 17.512], [4.417, 7.04, 14.874], [2.526, 8.094, 22.912], [2.521, 1.093, 22.907], [6.492, 7.955, 18.097], [5.11, 9.839, 21.801], [8.916, 6.337, 23.333], [10.354, 2.844, 21.799], [2.485, 4.332, 18.576], [1.226, 9.852, 23.293], [5.105, 2.84, 21.794], [5.032, 2.815, 19.599], [5.015, 6.344, 19.762], [5.098, 9.89, 19.673], [9.333, 10.291, 14.175], [9.377, 1.356, 13.027], [7.766, 4.588, 22.901], [9.392, 1.174, 19.257], [10.363, 9.844, 21.813], [3.995, 8.092, 21.517], [4.375, 4.655, 18.914], [7.769, 2.449, 18.98], [10.598, 6.331, 19.701], [10.113, 5.596, 14.863], [3.38, 3.861, 11.855], [6.367, 8.472, 15.632], [8.196, 0.348, 15.662], [0.755, 4.538, 14.047], [2.509, 3.016, 15.415], [2.63, 7.765, 19.182], [3.948, 10.458, 16.458], [9.14, 8.507, 15.441], [11.307, 4.589, 19.29], [1.033, 6.946, 17.24], [3.722, 1.216, 11.943], [5.331, 0.772, 17.25], [2.047, 9.276, 13.755], [8.319, 3.257, 16.321], [7.976, 6.054, 16.803], [4.993, 8.713, 14.36], [10.566, 2.314, 12.125], [8.404, 8.863, 12.557], [9.988, 3.113, 16.577], [10.616, 4.249, 12.325]]}, "run_times": ["melt and quench of 2 cells with the learned potential PET-MAD, 64 runs (165 atoms): 2,608 to 5,691 s each on 4 vCPUs (AMD EPYC, Intel Xeon).", "r²SCAN relaxation, 128 runs (165 atoms): 103 to 816 s each on 16 vCPUs (AMD EPYC, Intel Xeon).", "HSE06 single point, 4 runs (165 atoms): 396 to 759 s each on 16 vCPUs (AMD EPYC)."]}